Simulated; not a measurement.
{"formula": "Cs2NaAmF6", "space_group": "Fm-3m", "property": "magnetic ordering temperature, exchange couplings and magnons", "method": {"name": "r²SCAN fit to collinear orders' energies, with a classical Monte Carlo", "program": "The DFT code and UppASD 6.0.2", "known_error": "Our tests had too few crystals with such spins to give its error."}, "notes": ["These values belong to the calculated collinear order, which may well not be the real one, and another order would have others.", "The couplings are from the energies of collinear orders, with the relaxed crystal held. 10 runs were made, in cells of up to 40 atoms. The k-meshes have 24 to 64 points. The order's distortion, which is averaged out of the structure, is left out of these runs too. It lowers the calculated order, so the model can understate that order's stability and its ordering temperature.", "The Curie–Weiss temperature is much rougher than an ordering temperature, and can have the wrong sign where couplings compete.", "With the same couplings, quantum spins S would have mean-field and Curie–Weiss temperatures (S + 1)/S times as large as these classical ones.", "The remaining notes are on the crystal's structure and ground state.", "Nearly all the compounds of Am from which the hull is built are copies of like elements' compounds, so a missing competing phase is likelier than usual.", "A partly filled 5f shell has several states in r²SCAN, and a calculation can end in one that is up to 0.1 eV per atom above the lowest, with another gap and another ranking of the magnetic orders. In our tests against measurement, r²SCAN bound trivalent americium too weakly, by about 0.8 eV for each Am atom, and tetravalent by 0.4. So it can make americium divalent where it really isn't.", "The ground state's moments on americium are the spins alone, without the orbital moments that spin–orbit coupling brings. In trivalent americium, the usual kind, the orbital moment cancels the spin, so americium may really have no moment.", "r²SCAN puts the filled 5f levels of americium too high and the empty ones too low, so the real gap may be much wider than r²SCAN's, as it was by 1.5 to 2 eV in our tests of three dioxides.", "With spin–orbit coupling a gap in r²SCAN is usually too narrow, so it needn't be nearer the real one than the gap without.", "r²SCAN can choose the wrong magnetic order, or give one to a crystal that really has none."], "caution": "Some of these results are doubtful; see the notes after them.", "values": {"curie_temperature_K": null}, "structure": {"cell": {"a": 9.174}, "sites": [["Cs", "8c", 0.25, 0.25, 0.25], ["Na", "4a", 0, 0, 0], ["Am", "4b", 0.5, 0.5, 0.5], ["F", "24e", 0.2519, 0, 0]], "relaxed_in": "r²SCAN", "starting_structure": "a guess, made by putting other elements into another crystal's structure, with its cell estimated from like compounds, by learned potentials and a fit to DFT's volumes"}, "ground_state": {"method": "r²SCAN", "program": "dft", "energy_above_hull_meV_per_atom": 13, "magnetic_order": "ferromagnetic", "kind_of_order_is_decided_in_this_method": false}, "notes_on_the_results": {"notes": ["The fit is too poor for any of the figures below to be given as a value. Such a misfit comes from couplings of more than two spins, from orbitals that are filled differently in different orders, or from longer couplings than could be fitted.", "They are fitted to E = −Σ J e·e over pairs of unit vectors, so a positive J favours parallel spins. There are 2 couplings, out to 9.2 Å, which take in those of longer bonds. Of the couplings, 1 is too small to tell from none, and taken as none. The fit misses the energies by 76 meV per spin, where those energies span 210 meV per spin. The spins are Am 6.0 μB, by the orders' net moments. Spin–orbit coupling is left out, and the functional describes the f moments of Am badly, so what follows may be far from the truth.", "The chief couplings in meV, each with the first atom's number of such neighbours: Am–Am +18.3 (6 at 9.17 Å).", "All of one atom's couplings add up to: Am +110 meV.", "In the model this order is stable against every small turn, so no spiral, canting or other order lies lower.", "In a classical Monte Carlo (UppASD) it orders at 311 K, against 424 K in mean field. The order's stiffness depends on distant couplings, which stand in for all longer ones, so the Monte Carlo's figure is rough. The Curie–Weiss temperature is +424 K for these classical spins.", "Magnons, by UppASD's linear spin-wave theory without anisotropy: their band is 73 meV wide, and the stiffness D of ħω = Dq² is 511 meV Å². That is an exchange stiffness A of 6.4 pJ/m. But the long waves depend too much on distant couplings for that to be given as a value.", "The remaining notes are on the crystal's structure and ground state.", "The magnetic order is undecided, since the lowest states are too close to rank with confidence.", "A distortion to a lower symmetry strains the crystal by up to 1.1% and shifts atoms by up to 0.04 Å, which is averaged out in the structure that is given."]}, "run_times": {"this_property": ["r²SCAN single point, 4 runs (20 atoms, spin-polarised): from 26 s (49 k-points) to 64 s (64 k-points) on 4 vCPUs (Intel Xeon), summing to 2.7 min.", "r²SCAN single point, 6 runs (40 atoms, spin-polarised): from 44 s (32 k-points) to 2.2 min (36 k-points) on 16 vCPUs (Intel Xeon), summing to 9.3 min.", "UppASD, classical Heisenberg Monte Carlo temperature scan with the model's ground state and spin waves (1 spin and 3 couplings per cell, supercells of some thousands of spins): 20 s on 16 vCPUs (AMD EPYC).", "Together these used 2.7 vCPU-hours."]}}